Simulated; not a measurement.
{"formula": "Ba8PtSi2O14", "space_group": "C2/m", "property": "band gap", "method": {"name": "HSE06, without phonons or spin–orbit coupling, but for the values that name the coupling", "program": "dft", "known_error": "We have no test on such crystals, and in our tests on nine compounds of Pd, Pt or Ir without moments, none an oxide, fluoride or chloride, HSE06 missed the measured gap by 0.3 eV on average, either way."}, "notes": ["If this gap lies between the filled and the empty d levels of Pt, excitations within that shell can absorb light far below it.", "HSE06's band edges were sought on its k-mesh, at points where the ground state's bands lie at or near their edges, and where its own levels pointed to a narrower gap. So a place that symmetry doesn't fix is usually taken from those bands, and is only rough.", "The change that spin–orbit coupling makes to the gap is from HSE06 made self-consistent with it.", "Coordinates of k are in the reciprocal axes of the conventional cell."], "structure": {"cell": {"a": 20.067, "b": 5.995, "c": 7.517, "beta": 111.21}, "sites": [["Ba", "4i", 0.0942, 0, 0.4643], ["Ba", "4i", 0.1685, 0, 0.991], ["Ba", "4i", 0.3166, 0, 0.7008], ["Ba", "4i", 0.4775, 0, 0.1988], ["Pt", "2a", 0, 0, 0], ["Si", "4i", 0.3301, 0, 0.2913], ["O", "4i", 0.036, 0, 0.7694], ["O", "4i", 0.3296, 0, 0.0738], ["O", "4i", 0.4108, 0, 0.4535], ["O", "8j", 0.0782, 0.2284, 0.1362], ["O", "8j", 0.2114, 0.2764, 0.6779]], "relaxed_in": "r²SCAN", "starting_structure": "a guess, made by putting other elements into another crystal's structure, and relaxing or resizing it with learned potentials"}, "values": {"band_gap_eV": 3.95, "gap_type": "indirect", "valence_top_at": "zone-boundary point k = (1, 0, −0.5)", "conduction_bottom_at": "near k = (1, 0.33, 0)", "least_direct_gap_eV": 3.98, "least_direct_gap_at": "zone-boundary point k = (1, 0, 0)", "band_gap_with_spin_orbit_eV": 3.87, "gap_type_with_spin_orbit": "indirect, but nearly direct", "least_direct_gap_with_spin_orbit_eV": 3.9}, "ground_state": {"method": "r²SCAN", "program": "dft", "energy_above_hull_meV_per_atom": 0, "band_gap_eV": 2.67, "band_gap_with_spin_orbit_eV": 2.58, "magnetic_order": "none"}, "notes_on_the_results": {"notes": ["The remaining notes are on the crystal's structure and ground state.", "The crystal's relaxation began in space group C2 with 25 atoms in the primitive cell, and ended within 0.03 Å of the higher symmetry of space group C2/m."]}, "run_times": {"this_property": ["HSE06 single point with band energies, 2 runs (25 atoms): 33 s (9 k-points, bands at 2 k-points) and 85 s (36 k-points, bands at 4 k-points) on 16 vCPUs (AMD EPYC).", "HSE06+SOC single point with band energies (25 atoms, 9 k-points, bands at 2 k-points): 2.6 min on 32 vCPUs (AMD EPYC).", "Together these used 1.9 vCPU-hours."]}}